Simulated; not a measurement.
{"formula": "Cu5Au6As", "space_group": "Immm", "property": "relaxed structure and formation energy", "method": {"name": "r²SCAN", "program": "dft", "known_error": "On alloys and other crystals with few anions or none in our tests, it missed measured formation enthalpies by 0.05 eV per atom and volumes by 1.5% on average. Its competing phases and elements may have used any of our builds. Put on one zero, their energies agreed within 0.13 meV per atom in nine of ten, but about one magnetic run in fifty ended in another state."}, "notes": ["A learned potential took the relaxation's first steps, and DFT finished it. No distortion of lower symmetry was looked for, except any that an order of spins or orbitals brings, so the crystal may be unstable against one.", "The values with spin–orbit coupling rest on a further run, with no atom moved. All the others leave it out.", "The hull is built from a list of measured and predicted phases of these elements, in the same method. Most of those were relaxed by a learned potential and then loosely by DFT, which in a few left the potential's cell as it was.", "In our tests the cohesive energies of 22 transition metals missed by 0.4 eV per atom on average, and a compound carries its elements' errors in proportion.", "The states at the Fermi level are averaged over about 0.1 eV.", "A label such as Cu1 counts that element's sites, in the structure's order.", "The formation energy is relative to fcc Cu, fcc Au and black As (not its usual form).", "Our list of phases has no other structure of this formula, so none was compared."], "structure": {"cell": {"a": 4.119, "b": 7.221, "c": 12.25}, "sites": [["Cu", "2a", 0, 0, 0], ["Cu", "4i", 0, 0, 0.3394], ["Cu", "4j", 0.5, 0, 0.1748], ["Au", "4h", 0, 0.2748, 0.5], ["Au", "8l", 0, 0.2361, 0.1704], ["As", "2d", 0.5, 0, 0.5]], "relaxed_in": "r²SCAN", "before_relaxation": {"source": "a calculated one from the Alexandria database", "space_group": "Immm", "cell": {"a": 4.173, "b": 7.219, "c": 12.522}, "sites": [["Cu", "2a", 0, 0, 0], ["Cu", "4i", 0, 0, 0.3382], ["Cu", "4j", 0.5, 0, 0.1737], ["Au", "4h", 0, 0.2717, 0.5], ["Au", "8l", 0, 0.238, 0.1701], ["As", "2d", 0.5, 0, 0.5]]}}, "values": {"formation_energy_eV_per_atom": 0.026, "energy_above_hull_meV_per_atom": 79, "cohesive_energy_eV_per_atom": 3.55, "band_gap_eV": 0.0, "states_at_fermi_level_per_eV_per_atom": 0.28, "unenhanced_sommerfeld_coefficient_mJ_per_K2_per_mol_of_atoms": 0.66, "density_g_per_cm3": 14.35, "volume_Å3_per_atom": 15.18, "magnetic_order": "none", "formation_energy_with_spin_orbit_eV_per_atom": 0.019, "band_gap_with_spin_orbit_eV": 0.0, "states_at_fermi_level_with_spin_orbit_per_eV_per_atom": 0.29, "dimensions_of_bonding": 3, "is_polar": false, "nearest_neighbours_Å": {"Cu–Au": 2.62, "Au–As": 2.83}, "neighbours": {"Cu1": "8 Au (4 at 2.62 and 4 at 2.70 Å) and 4 Cu at 2.97 Å [distorted cuboctahedron]", "Cu2": "8 Au (2 at 2.68, 2 at 2.79 and 4 at 2.81 Å), 2 As at 2.85 Å and 2 Cu at 2.88 Å", "Cu3": "8 Au (4 at 2.67 and 4 at 2.69 Å) and 4 Cu (2 at 2.88 and 2 at 2.97 Å) [cuboctahedron]", "Au1": "6 Cu (2 at 2.62, 2 at 2.69 and 2 at 2.79 Å), 2 As at 2.86 Å and 4 Au at 2.93 Å", "Au2": "7 Cu at 2.67 to 2.81 Å, 1 As at 2.83 Å and 4 Au (2 at 2.84 and 2 at 2.93 Å)", "As": "8 Au (4 at 2.83 and 4 at 2.86 Å) and 4 Cu at 2.85 Å [AsAu₈Cu₄ cuboctahedron]"}, "lowest_mixture_of_other_formulas": [{"formula": "CuAu", "space_group": "P4/mmm", "share_of_atoms": 0.722, "formation_energy_eV_per_atom": -0.055, "structure_is_from": "the Materials Project"}, {"formula": "Au2As3", "space_group": "C2/m", "share_of_atoms": 0.139, "formation_energy_eV_per_atom": -0.048, "structure_is_by_analogy": true}, {"formula": "Cu2Au3", "space_group": "I4/mmm", "share_of_atoms": 0.139, "formation_energy_eV_per_atom": -0.05, "structure_is_from": "Alexandria"}], "energy_above_that_mixture_meV_per_atom": 79}, "notes_on_the_results": {"notes": ["No lower state came from starting with parallel spins."]}, "run_times": {"relaxation_and_ground_state": ["The learned potential PET-MAD, first guess at the structure, which DFT may not use (12 atoms): 11 s on 4 vCPUs (AMD EPYC).", "r²SCAN single point, 5 runs (12 atoms): from 28 s (192 k-points, spin-polarised, light settings) to 70 s (480 k-points) on 4 vCPUs (Intel Xeon), summing to 3.4 min.", "r²SCAN relaxation, 2 runs (12 atoms): 21 s (189 k-points, 8 steps) and 31 s (480 k-points, 5 steps) on 16 vCPUs (Intel Xeon).", "r²SCAN single point with band energies (12 atoms, 240 k-points, bands at 192 k-points): 30 s on 16 vCPUs (Intel Xeon).", "r²SCAN single point with density of states (12 atoms, 135 k-points, 1,080-point k-mesh for the density of states): 9 s on 16 vCPUs (AMD EPYC).", "r²SCAN+SOC single point with density of states (12 atoms, 135 k-points, 1,080-point k-mesh for the density of states): 64 s on 16 vCPUs (Intel Xeon).", "Together these used 56 vCPU-minutes."]}}